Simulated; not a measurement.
{"formula": "Ti2NbRh", "space_group": "P4/mmm", "property": "optical response and colour of a metal", "method": {"name": "r²SCAN", "program": "dft", "known_error": "In our tests on 21 metals, its reflectance near 633 nm missed the measured one by 4 percentage points in the median, but by 19 to 28 in copper, TiN and AuAl₂, and in an earlier test by 38 in VN."}, "notes": ["The spectrum is that of independent particles, without local fields or spin–orbit coupling. The free electrons' damping isn't calculated, but taken as 0.1 eV. The transitions between bands are smeared by 0.1 eV, and their lifetimes, which would smooth peaks and dips, are left out.", "A reflectance is a flat surface's at normal incidence, and the colour is that of its mirror reflection in daylight. They and ε are means over polarisations. The film is free-standing and has that mean ε, and the sunlight is AM1.5G. The sphere is far smaller than the wavelength, and a value for a range is a mean over photon energy. The dip is the lowest clear local minimum from 390 to 750 nm, and its place is only rough.", "The lowest plasmon is taken as the first energy at which ε₁ rises through zero with an ε₂ under 2, or under 5 if that zero is sharp. The strongest peak of energy loss can lie far higher. Over 8 eV ε₁ often grazes zero, so the plasmon can be many eV wide, and another zero could have counted. Its energy hasn't been tested against measurement."], "values": {"unscreened_plasma_energy_of_free_electrons_eV": 4.92, "least_unscreened_plasma_energy_over_polarisations_eV": 3.43, "polarisation_of_plasmon_and_onset": "across c", "lowest_plasmon_eV": 10.76, "interband_onset_eV": null, "reflectance_percent": {"450 nm": 49, "550 nm": 56, "633 nm": 61, "650 nm": 62}, "permittivity_at_633_nm": {"ε1": -4.6, "ε2": 22}, "dip_in_reflectance": {"wavelength_nm": 450, "reflectance_percent": 49}, "interband_ε2": {"0.5 eV": 82, "0.75 eV": 65, "1 eV": 61, "1.25 eV": 42, "1.5 eV": 29, "2 eV": 21, "3 eV": 21, "5 eV": 11}, "plasmonic_quality_−ε1/ε2_at_633_nm": 0.21, "colour_CIELAB": {"L*": 80, "a*": 1, "b*": 7, "C*": 7}, "sunlight_absorbed_by_an_opaque_piece_percent": 36, "daylight_through_a_10_nm_film_percent": 22, "width_of_hyperbolic_range_eV": 0.0, "absorption_of_a_small_sphere_in_water_um2_per_um3": {"400 to 700 nm": 13, "700 to 1350 nm": 3.7}, "mean_interband_ε2_from_800_to_2500_nm": 54}, "structure": {"cell": {"a": 3.112, "c": 6.586}, "sites": [["Ti", "2g", 0, 0, 0.2633], ["Nb", "1c", 0.5, 0.5, 0], ["Rh", "1d", 0.5, 0.5, 0.5]], "relaxed_in": "r²SCAN", "starting_structure": "a calculated one from the Alexandria database"}, "ground_state": {"method": "r²SCAN", "program": "dft", "energy_above_hull_meV_per_atom": 49, "magnetic_order": "none"}, "notes_on_the_results": {"notes": ["The free electrons' plasma energy is 4.92 eV (5.5 across c and 3.4 along c). The plasmon is given for light polarised across c, where the crystal conducts best. That polarisation's ε₁ first rises through zero at 2.64 eV, but with an ε₂ of 15 that is too damped to count as a plasmon. The lowest zero that is sharp, or has little loss, is the plasmon at 10.76 eV.", "Up to 8 eV, the mean ε₂ of the transitions between bands has a local peak of 24 at 3.2 eV. For light polarised across c, the ε₂ of the transitions between bands is already over 1 at 0.3 eV, the lowest energy that is looked at, so no onset is given. A clear window, in which it stays under 1 just above the plasmon, is looked for only where the plasmon lies under 5 eV.", "At 633 nm, by axis, ε is −8.7 + 20i across c and 3.5 + 26i along c. Depending on the polarisation, it reflects 63% across c and 56% along c, a contrast of 7 points.", "The absorption of a small sphere of it in water has no strong, clear peak between 0.5 and 5 eV, but rises to 40 μm² per μm³ by 5 eV. The sphere's plasmon needs ε₁ near −3.5 and a small ε₂.", "From 1.31 eV to 2.63 eV, ε₁ is negative for one polarisation and positive for another, and that is the widest of several such stretches. But to count as hyperbolic it has to be larger in size than ε₂ in both, and no such range is 0.05 eV wide. Within that stretch it comes nearest at 2.49 eV, where ε is −2.3 + 16i across c and 3.1 + 21i along c."]}, "run_times": {"this_property": ["r²SCAN single point with independent-particle optics (4 atoms, 968 k-points, 484-point k-mesh for the optics, 68 bands, k·p interpolation between the k-points): 28 s on 4 vCPUs (AMD EPYC)."]}}